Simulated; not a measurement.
{"formula": "Cs2BaSnO4", "space_group": "I-4", "property": "relaxed structure and formation energy", "method": {"name": "r²SCAN+rVV10", "program": "dft"}, "notes": ["The values with spin–orbit coupling rest on a further run, with no atom moved. All the others leave it out.", "The hull is built from a list of measured and predicted phases of these elements, in the same method. Most of those were relaxed by a learned potential and then loosely by DFT, which in a few left the potential's cell as it was.", "A label such as Cs1 counts that element's sites, in the structure's order.", "The formation energy is relative to bcc Cs, bcc Ba, grey Sn and O₂ molecules.", "Our list of phases has no other structure of this formula, so none was compared.", "The gap in r²SCAN+rVV10 is typically 20 to 30% too narrow, by our tests."], "structure": {"cell": {"a": 6.701, "c": 8.474}, "sites": [["Cs", "2a", 0, 0, 0], ["Cs", "2c", 0, 0.5, 0.25], ["Ba", "2b", 0, 0, 0.5], ["Sn", "2d", 0, 0.5, 0.75], ["O", "8g", 0.1525, 0.2993, 0.6309]], "relaxed_in": "r²SCAN+rVV10", "before_relaxation": {"source": "a calculated one from the Alexandria database", "space_group": "I-4", "cell": {"a": 6.545, "c": 9.814}, "sites": [["Cs", "2a", 0, 0, 0], ["Cs", "2c", 0, 0.5, 0.25], ["Ba", "2b", 0, 0, 0.5], ["Sn", "2d", 0, 0.5, 0.75], ["O", "8g", 0.1507, 0.2928, 0.6393]]}}, "values": {"formation_energy_eV_per_atom": -2.034, "energy_above_hull_meV_per_atom": 100, "cohesive_energy_eV_per_atom": 4.36, "band_gap_eV": 3.21, "gap_is_direct": false, "least_direct_gap_eV": 3.27, "density_g_per_cm3": 5.11, "volume_Å3_per_atom": 23.78, "magnetic_order": "none", "formation_energy_with_spin_orbit_eV_per_atom": -2.033, "band_gap_with_spin_orbit_eV": 3.19, "least_direct_gap_with_spin_orbit_eV": 3.23, "dimensions_of_bonding": 3, "is_polar": false, "nearest_neighbours_Å": {"Sn–O": 1.97, "Ba–O": 2.51, "Cs–O": 2.91}, "neighbours": {"Cs1": "4 O at 2.91 Å [CsO₄, with angles of 98 and 135°; 4 more O at 3.85 Å]", "Cs2": "8 O (4 at 3.23 and 4 at 3.64 Å)", "Ba": "4 O at 2.51 Å [BaO₄ tetrahedron, angles 101 to 128°]", "Sn": "4 O at 1.97 Å [SnO₄ tetrahedron, angles 105 to 118°]", "O": "1 Sn at 1.97 Å, 1 Ba at 2.51 Å and 3 Cs (1 at 2.91, 1 at 3.23 and 1 at 3.64 Å)"}, "shortest_distances_of_other_pairs_Å": {"Cs–Cs": 3.96, "Cs–Ba": 3.96, "Cs–Sn": 3.96, "Ba–Sn": 3.96}, "lowest_mixture_of_other_formulas": [{"formula": "Cs4SnO4", "space_group": "P2_1/c", "share_of_atoms": 0.562, "formation_energy_eV_per_atom": -1.696, "structure_is_from": "the Materials Project"}, {"formula": "Ba2SnO4", "space_group": "I4/mmm", "share_of_atoms": 0.438, "formation_energy_eV_per_atom": -2.697, "structure_is_from": "the Materials Project"}], "energy_above_that_mixture_meV_per_atom": 100}, "notes_on_the_results": {"notes": ["DFT reaches this structure both by itself and after a learned potential has taken the relaxation's first steps. No distortion of lower symmetry was looked for, except any that an order of spins or orbitals brings, so the crystal may be unstable against one.", "Through its 4 O, Ba shares corners with 4 Sn. Through its 4 O, Sn shares corners with 4 Ba. That count leaves out Cs.", "No moments survive from a start with parallel spins.", "The band gap is indirect, from a point near k = (0.02, 0.47, 0.04) to Γ. The least direct gap lies at Γ. Here k is in the reciprocal axes of the conventional cell."], "on_the_method": {"known_error": "On compounds with a large volume per atom in our tests, it missed measured formation enthalpies by 0.06 eV per atom and volumes by 1.7% on average. Its competing phases and elements may have used any of our builds. Put on one zero, their energies agreed within 0.13 meV per atom in nine of ten, but about one magnetic run in fifty ended in another state."}}, "run_times": {"relaxation_and_ground_state": ["The learned potential PET-MAD, first guess at the structure, which DFT may not use (8 atoms): 13 s on 4 vCPUs (AMD EPYC).", "r²SCAN+rVV10 single point, 4 runs (8 atoms): from 7 s (3×3×3 k-mesh) to 22 s (4×4×4 k-mesh, spin-polarised) on 4 vCPUs (Intel Xeon), summing to 70 s.", "r²SCAN+rVV10 relaxation, 3 runs (8 atoms): from 11 s (3×3×3 k-mesh, 2 steps) to 26 s (4×4×4 k-mesh, 6 steps) on 4 vCPUs (Intel Xeon), summing to 60 s.", "r²SCAN+rVV10 single point with band energies, 3 runs (8 atoms, 4×4×4 k-mesh): from 13 s (bands at 18 k-points) to 19 s (bands at 55 k-points) on 4 vCPUs (Intel Xeon), summing to 48 s.", "r²SCAN+rVV10+SOC single point with band energies (8 atoms, 3×3×3 k-mesh, bands at 11 k-points): 10 s on 16 vCPUs (Intel Xeon).", "Together these used 15 vCPU-minutes."]}}